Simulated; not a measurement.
{"formula": "LiDyGe", "space_group": "P-62m", "property": "Seebeck coefficient against doping and temperature", "of": {"carriers": "holes"}, "method": {"name": "Boltzmann equation at a constant relaxation time, on HSE06's bands without spin–orbit coupling, as our own script fitted them to its levels and r²SCAN's", "program": "Our DFT code and BoltzTraP2 26.3.1", "known_error": "In our tests on five undoped semimetals at 300 K, it had the wrong sign in two, and missed the measured coefficients by 8 to 79 μV/K, while it gave another, Fe₂VAl, a false gap of about 1 eV. In later tests with our DFT code on ScAs and WSi₂, whose bands overlap by over 1 eV, it had the right signs, and missed their small coefficients by up to 7 μV/K. Our only test on a doped crystal whose bands overlap by over 0.1 eV in r²SCAN was Cu₃SbSe₄, which is really a semiconductor, and there it missed measured coefficients by up to 370 μV/K. Those tests were with spin–orbit coupling."}, "notes": ["BoltzTraP2 interpolated the bands from 268 k-points that symmetry leaves distinct, and misses further points near the edges by about 2 meV.", "Each mass is that of one parabolic band with as many holes and the same conductivity or Seebeck coefficient. Those are of the holes alone, and count the undoped crystal's own among them.", "The values without an axis are for grains of all orientations side by side.", "While one sign of carrier conducts, the coefficient depends on how the relaxation time changes with energy, and not on its length. The second set of values has scattering in proportion to the density of states, which in doped crystals missed measurements by more, nearly always falling short, and sometimes had the wrong sign. Among undoped semimetals it had the measured sign in CoSi, NbP, NbAs, TaAs and ScAs, but on r²SCAN's bands not in Fe₂VAl.", "Doping only moves the Fermi level in the static crystal's bands, which is crude at 10²¹ per cm³. Phonon drag and polarons are left out, and whether the crystal can be so doped or so heated isn't calculated.", "The remaining notes are on the crystal's structure and ground state.", "Dy is calculated as trivalent, with its 4f electrons held in the core, so their moment and levels are left out. Its PAW file is pslibrary's, regenerated with an added f projector that was set by agreement with VASP."], "caution": "Some of these results are doubtful; see the notes after them.", "structure": {"cell": {"a": 7.053, "c": 4.228}, "sites": [["Li", "3f", 0.2329, 0, 0], ["Dy", "3g", 0.5775, 0, 0.5], ["Ge", "1b", 0, 0, 0.5], ["Ge", "2c", "1/3", "2/3", 0]], "relaxed_in": "r²SCAN", "starting_structure": "a calculated one from the Materials Project"}, "values": {"net_doping_per_cm3": [1e+18, 1e+19, 1e+20, 1e+21], "seebeck_coefficient_microvolt_per_K": {"300 K": [-34, -30, 35, 26], "600 K": [-32, -27, 23, 56], "900 K": [-27, -24, 11, 81]}, "seebeck_coefficient_with_scattering_by_density_of_states_microvolt_per_K": {"300 K": [-48, -50, -37, 6], "600 K": [-53, -54, -52, 9], "900 K": [-49, -50, -51, 0]}, "seebeck_coefficient_by_axis_microvolt_per_K": {"a": {"300 K": [15, 19, 53, 29], "600 K": [35, 40, 78, 52], "900 K": [52, 55, 83, 71]}, "c": {"300 K": [-55, -54, 20, 23], "600 K": [-59, -56, -11, 60], "900 K": [-59, -57, -27, 90]}}, "conductivity_over_relaxation_time_1e18_per_ohm_m_s": {"300 K": [13, 12, 12, 51], "600 K": [17, 17, 16, 50], "900 K": [22, 22, 21, 47]}, "conductivity_over_relaxation_time_by_axis_1e18_per_ohm_m_s": {"a": {"300 K": [5.9, 6.0, 7.8, 40], "600 K": [7.4, 7.5, 9.1, 37], "900 K": [9.5, 9.6, 11, 33]}, "c": {"300 K": [27, 25, 20, 74], "600 K": [36, 35, 30, 75], "900 K": [47, 46, 42, 76]}}, "undoped_seebeck_coefficient_microvolt_per_K": {"300 K": -34, "600 K": -32, "900 K": -27}, "undoped_seebeck_coefficient_with_scattering_by_density_of_states_microvolt_per_K": {"300 K": -48, "600 K": -53, "900 K": -49}, "undoped_seebeck_coefficient_by_axis_microvolt_per_K": {"a": {"300 K": 15, "600 K": 34, "900 K": 51}, "c": {"300 K": -56, "600 K": -60, "900 K": -59}}, "undoped_conductivity_over_relaxation_time_1e18_per_ohm_m_s": {"300 K": 13, "600 K": 17, "900 K": 22}, "undoped_conductivity_over_relaxation_time_by_axis_1e18_per_ohm_m_s": {"a": {"300 K": 5.9, "600 K": 7.4, "900 K": 9.5}, "c": {"300 K": 27, "600 K": 36, "900 K": 47}}, "undoped_carriers_of_each_sign_per_cm3": {"300 K": 3.2e+19, "600 K": 5.9e+19, "900 K": 1e+20}, "fermi_level_below_the_valence_band_top_eV": {"300 K": [0.06, 0.06, 0.12, 0.36], "600 K": [0.05, 0.05, 0.1, 0.35], "900 K": [0.03, 0.04, 0.08, 0.32]}, "conductivity_mass_in_electron_masses": {"300 K": [0.33, 0.33, 0.34, 0.55], "600 K": [0.37, 0.37, 0.39, 0.57], "900 K": [0.43, 0.43, 0.45, 0.61]}, "seebeck_mass_in_electron_masses": {"300 K": [0.7, 0.72, 0.91, 0.86], "600 K": [0.86, 0.86, 0.9, 0.97], "900 K": [0.92, 0.92, 0.94, 1.1]}, "highest_power_factor_over_relaxation_time_1e10_W_per_m_K2_s": {"300 K": 6.7, "600 K": 17, "900 K": 31}, "doping_at_that_power_factor_per_cm3": {"300 K": 3e+20, "600 K": 6e+20, "900 K": 1e+21}, "seebeck_coefficient_at_that_power_factor_microvolt_per_K": {"300 K": 57, "600 K": 69, "900 K": 81}, "overlap_of_these_bands_eV": 0.13}, "ground_state": {"method": "r²SCAN", "program": "our DFT code", "energy_above_hull_meV_per_atom": 0, "magnetic_order_without_4f_moments": "none"}, "notes_on_the_results": {"notes": ["The bands are r²SCAN's, corrected by a fit to HSE06's own levels at 77 k-points. Near the edges the fit misses a point that is left out of it by about 12 meV, on average.", "The bands have an overlap of 0.13 eV, against an overlap of 0.15 eV in r²SCAN. A narrow gap or an overlap can change much with the method, and these results with it. The 4f electrons of Dy are held in the core. That leaves out their moments, which would scatter the carriers, and their levels, which may lie in the gap and trap them.", "Within 0.3 eV of their top, the valence bands have maxima at Γ (one valley, shared by 2 bands) and at a point near k = (0.2, 0.02, 0) (6 valleys, 0.12 eV lower). Here k is in the reciprocal axes of the conventional cell. Near the valence band's top the fit misses one of HSE06's own levels by 33 meV, so a valley there may be only the fit's, and the holes' masses and coefficients may be well off. Valleys with a barrier of under 15 meV between them count as one.", "These bands leave out spin–orbit coupling, which our DFT code can't give with the PAW files that we made to hold 4f in the core. It would change the coefficient wherever it splits or moves a band's edge, and may well split the holes', which several bands share. In VASP's r²SCAN, the bands have an overlap of 0.15 eV with it, and an overlap of 0.13 eV without.", "If the real crystal has a gap, even HSE06 may leave it too narrow or closed, since the structure was relaxed without one, which can move the bonds that set it.", "The undoped crystal's own electrons and holes change the coefficient by 10 μV/K or more up to 10²⁰ per cm³ at 300 K, up to 10²⁰ at 600 K and up to 10²⁰ at 900 K, and the second set's often at heavier doping and lower temperature too. Those values, of which some even have their sign reversed, hang on the overlap, and on giving electrons and holes the same relaxation time.", "The undoped values hang on the overlap, and the coefficient above all on the assumption that electrons and holes have the same relaxation time.", "The highest power factor is sought among the dopings of 10¹⁷ to 10²¹ per cm³ that give the coefficient the carriers' own sign, and leave the Fermi level within 0.5 eV of the overlap. At 900 K it is still rising at one of those limits. At 300, 600 and 900 K its coefficient is under 100 μV/K in size, so the carriers' own conduction of heat would leave a poor thermoelectric.", "The remaining notes are on the crystal's structure and ground state.", "Learned potentials relaxed some other structures of this formula and put them higher, and DFT didn't calculate them, so one may still be lower.", "The ground state's bands, in r²SCAN, touch or overlap only slightly, and that functional can close a real gap."]}, "run_times": {"this_property": ["Our DFT code, r²SCAN single point with band energies, 5 runs (9 atoms, 360 k-points): from 24 s (bands at 5 k-points) to 37 s (bands at 64 k-points) on 4 vCPUs (Intel Xeon), summing to 2.4 min.", "Our DFT code, r²SCAN single point with band energies (9 atoms, 360 k-points, bands at 170 k-points): 5 s on 16 vCPUs (AMD EPYC).", "Gaussian-process model of a hybrid's correction to the bands, 4 runs: 2 s each on 4 vCPUs (AMD EPYC), summing to 8 s.", "Our DFT code, HSE06 single point with band energies, 3 runs (9 atoms, 45 k-points, light settings): from 86 s (bands at 20 k-points) to 3.5 min (bands at 28 k-points) on 16 vCPUs, summing to 8.0 min.", "BoltzTraP2, band interpolation and Boltzmann transport (9 atoms, 9 bands, 268 irreducible k-points): 18 s on 4 vCPUs (AMD EPYC).", "BoltzTraP2, band interpolation and search for valleys (9 atoms, 9 bands, 268 irreducible k-points): 12 s on 4 vCPUs (AMD EPYC).", "Together these used 2.4 vCPU-hours."]}}